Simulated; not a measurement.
{"material": "amorphous Si₈₆P₁₄ oxide", "family": "silicate glasses and oxynitrides", "design": {"base": "Si", "second": "P", "second_percent": 14, "third": null, "third_percent": 0, "fourth": null, "fourth_percent": 0, "nitrogen": 0}, "nominal_atomic_percent": {"O": 67.43, "P": 4.56, "Si": 28.01}, "method": "One cell of this glass, which learned potentials quenched from the melt and DFT then relaxed. One cell's values scatter about the glass's. Springs kept the hot anions from pairing. So fast a quench leaves more disorder than a real glass has, and the composition may really crystallise or unmix. VASP then calculated the cells in r²SCAN+rVV10 at one k-point, without spin. A cell counts as relaxed if no force is over 0.15 eV/Å. A learned potential proposes how the ions follow a strain or a field, and directions in which it slides are pinned. That can leave one cell's modulus a fifth too high. The moduli are Voigt's averages, an upper bound. Neighbours are counted within 1.32 times the cation's usual distance to its three nearest anions, and their means are over the cations. The mean bond length averages each kind of bond's median. The formation energy is from the elements' crystals and molecules, whose runs had their own cutoff and k-meshes, with no correction. The electrons' responses are plain r²SCAN's. The spectrum is of independent electrons on a finer mesh, with the empty bands raised by HSE06's shift. Tauc's line is fitted where α is 30,000 to 200,000 per cm, and no gap is given where it ends well below the cells' lowest transitions. The index is at 633 nm, from ε∞ in a finite field, with that spectrum's dispersion.", "check_against_measurements": {"summary": "Against measurements on dense films and bulk glasses of oxides and oxynitrides, this method's mean error, and its root-mean-square error in a change, were: density 1% low and 5% (45 cases); Young's modulus 18% low and 21% (29 cases); index 1% high and 3% (34 cases); dielectric constant κ 3% low and 37% (76 cases); Tauc gap 13% low and 23% (31 cases, and 1 with no value). Over amorphous materials of all sorts, they were 1% high and 2% for 50 bond lengths, and 1% high and 13% for 53 coordination numbers. No formation energy or thermal conductivity was compared.", "properties": {"density": {"bar": "met", "least_change_taken_as_resolved": "12%"}, "Young's modulus": {"bar": "missed, with an error in a change of 21% (23% among films), against a bar of 11% and 64% for predicting no change", "least_change_taken_as_resolved": "26%"}, "refractive index": {"bar": "missed, with an error in a change of 4.1% among films, against a bar of 3.5% and 19% for predicting no change", "least_change_taken_as_resolved": "7%"}, "dielectric constant κ": {"bar": "missed, with an error in a change of 37% (45% among films), against a bar of 15% and 90% for predicting no change", "least_change_taken_as_resolved": "45%"}, "Tauc gap": {"bar": "missed, with an error in a change of 23%, against a bar of 9% and 39% for predicting no change", "least_change_taken_as_resolved": "26%"}, "mean bond length": {"bar": "missed, with an error in a change of 2.7% among films, against a bar of 2% and 22% for predicting no change", "least_change_taken_as_resolved": "4%"}, "mean coordination number": {"bar": "missed, with an error in a change of 13% (15% among films), against a bar of 10% and 69% for predicting no change", "least_change_taken_as_resolved": "17%"}}}, "atoms_in_the_cell": {"O": 66, "P": 4, "Si": 28}, "density_g_per_cm3": 2.43, "youngs_modulus_gpa": 67.731, "mean_coordination": 4.031, "mean_bond_length_angstrom": 1.613, "formation_energy_ev_per_atom": -2.866, "static_dielectric_constant": 4.1, "refractive_index": 1.504, "tauc_gap_ev": 7.899, "bulk_modulus_gpa": 35.673, "shear_modulus_gpa": 28.614, "electronic_dielectric_constant": 2.237, "hse06_gap_between_levels_at_gamma_ev": 6.322, "failures": [], "structure_from_the_learned_potential": {"cubic_cell_side_angstrom": 11.025, "positions_angstrom": {"O": [[5.704, 8.798, 9.685], [2.982, 1.488, 1.382], [10.915, 2.12, 4.006], [3.769, 2.388, 7.476], [7.967, 7.177, 0.813], [0.151, 8.945, 3.138], [2.798, 10.475, 10.949], [5.417, 4.954, 7.402], [10.17, 10.704, 0.663], [4.716, 1.991, 3.263], [4.718, 5.45, 3.449], [7.924, 5.364, 7.994], [7.509, 10.89, 0.714], [7.1, 5.182, 5.38], [8.354, 1.889, 4.834], [4.059, 6.544, 1.152], [7.406, 7.097, 3.404], [9.111, 3.6, 2.818], [3.759, 3.912, 1.593], [10.089, 3.931, 8.639], [5.043, 0.634, 10.892], [9.499, 10.209, 9.262], [10.202, 8.217, 0.14], [2.356, 2.88, 3.624], [4.871, 0.985, 5.768], [3.708, 9.109, 2.118], [3.152, 8.44, 9.544], [7.956, 9.647, 7.339], [10.138, 8.057, 7.431], [7.191, 0.524, 9.272], [0.736, 10.193, 5.264], [4.523, 0.006, 8.106], [5.501, 10.523, 3.638], [6.168, 4.802, 1.23], [0.479, 4.585, 3.309], [10.052, 5.844, 1.535], [0.43, 7.655, 5.283], [3.031, 0.112, 4.121], [7.237, 3.052, 6.924], [8.607, 9.288, 2.358], [0.08, 5.585, 7.085], [9.021, 0.935, 2.591], [1.956, 8.153, 0.634], [2.533, 0.476, 6.621], [3.433, 6.478, 5.652], [9.415, 5.822, 4.193], [1.174, 3.009, 8.103], [1.788, 7.527, 7.458], [9.614, 6.21, 9.883], [3.212, 4.442, 8.872], [3.043, 9.081, 5.72], [4.704, 6.474, 9.486], [2.603, 7.013, 3.188], [9.841, 3.269, 6.325], [4.447, 7.97, 7.567], [8.877, 1.022, 7.358], [8.04, 7.415, 5.942], [5.559, 4.008, 9.859], [6.146, 8.686, 1.864], [6.861, 2.32, 0.328], [2.857, 1.919, 9.85], [4.905, 7.975, 4.113], [1.132, 3.75, 5.795], [9.558, 9.297, 5.164], [8.107, 4.329, 10.434], [0.884, 9.498, 9.844]], "P": [[3.997, 0.903, 7.082], [10.981, 8.988, 4.579], [4.666, 7.978, 9.105], [2.211, 9.165, 10.513]], "Si": [[2.308, 10.466, 5.39], [0.946, 3.347, 4.273], [4.563, 0.688, 4.186], [9.351, 2.155, 3.575], [6.694, 3.876, 11.008], [2.666, 2.937, 8.592], [3.918, 6.68, 4.134], [8.581, 2.292, 6.394], [5.088, 9.115, 2.972], [8.894, 8.625, 6.534], [8.337, 10.889, 8.342], [8.84, 10.718, 1.622], [3.413, 2.6, 2.472], [0.074, 3.903, 7.196], [9.472, 6.794, 0.345], [10.359, 9.648, 10.486], [7.592, 8.051, 2.112], [9.997, 4.983, 2.919], [0.321, 7.12, 6.862], [3.049, 7.67, 1.781], [6.647, 0.818, 10.776], [3.484, 0.959, 10.973], [4.737, 4.95, 8.86], [7.987, 6.365, 4.715], [6.943, 4.647, 6.914], [8.969, 4.903, 9.173], [4.717, 5.189, 1.834], [3.137, 7.751, 6.609]]}}, "structure_relaxed_by_dft": {"cubic_cell_side_angstrom": 11.035, "positions_angstrom": {"O": [[5.709, 8.793, 9.7], [3.006, 1.485, 1.382], [10.919, 2.124, 4.003], [3.778, 2.382, 7.489], [7.969, 7.2, 0.788], [0.141, 8.971, 3.148], [2.799, 10.478, 10.961], [5.422, 4.956, 7.417], [10.179, 10.702, 0.667], [4.728, 2.005, 3.271], [4.733, 5.454, 3.461], [7.939, 5.365, 7.984], [7.512, 10.899, 0.723], [7.096, 5.187, 5.383], [8.359, 1.887, 4.837], [4.065, 6.554, 1.165], [7.402, 7.081, 3.378], [9.113, 3.61, 2.83], [3.782, 3.918, 1.594], [10.11, 3.945, 8.642], [5.05, 0.614, 10.895], [9.523, 10.222, 9.259], [10.223, 8.221, 0.13], [2.356, 2.884, 3.61], [4.873, 0.997, 5.775], [3.709, 9.126, 2.135], [3.156, 8.448, 9.569], [7.956, 9.653, 7.353], [10.125, 8.038, 7.427], [7.208, 0.525, 9.286], [0.738, 10.204, 5.274], [4.559, 0.016, 8.108], [5.511, 10.538, 3.647], [6.188, 4.811, 1.236], [0.475, 4.597, 3.319], [10.039, 5.856, 1.542], [0.429, 7.676, 5.286], [3.037, 0.123, 4.131], [7.24, 3.051, 6.929], [8.606, 9.293, 2.367], [0.095, 5.581, 7.066], [9.028, 0.935, 2.59], [1.963, 8.165, 0.645], [2.555, 0.465, 6.641], [3.453, 6.488, 5.673], [9.417, 5.834, 4.205], [1.178, 2.993, 8.102], [1.782, 7.54, 7.468], [9.615, 6.215, 9.887], [3.211, 4.435, 8.884], [3.041, 9.088, 5.718], [4.686, 6.485, 9.479], [2.613, 7.025, 3.208], [9.843, 3.274, 6.334], [4.438, 7.998, 7.587], [8.883, 1.019, 7.359], [8.014, 7.443, 5.917], [5.556, 4.023, 9.878], [6.141, 8.691, 1.86], [6.849, 2.319, 0.328], [2.861, 1.899, 9.852], [4.92, 7.985, 4.123], [1.135, 3.726, 5.797], [9.569, 9.309, 5.177], [8.111, 4.319, 10.425], [0.894, 9.505, 9.856]], "P": [[4.013, 0.903, 7.093], [10.988, 9.007, 4.587], [4.663, 7.989, 9.119], [2.215, 9.169, 10.532]], "Si": [[2.31, 10.479, 5.397], [0.949, 3.347, 4.266], [4.572, 0.697, 4.191], [9.353, 2.157, 3.572], [6.7, 3.879, 11.019], [2.668, 2.93, 8.603], [3.933, 6.686, 4.15], [8.587, 2.289, 6.398], [5.097, 9.127, 2.981], [8.885, 8.629, 6.535], [8.347, 10.897, 8.35], [8.848, 10.723, 1.627], [3.425, 2.605, 2.469], [0.08, 3.899, 7.196], [9.477, 6.803, 0.338], [10.372, 9.657, 10.49], [7.591, 8.058, 2.1], [10.0, 4.996, 2.929], [0.319, 7.122, 6.859], [3.052, 7.682, 1.796], [6.652, 0.813, 10.787], [3.492, 0.946, 10.982], [4.734, 4.957, 8.873], [7.976, 6.37, 4.706], [6.943, 4.647, 6.915], [8.977, 4.907, 9.172], [4.735, 5.2, 1.843], [3.137, 7.765, 6.62]]}}, "run_times": ["melt and quench on the learned potential PET-MAD-S 1.6 (with VASP's single points, to correct its pressure), 5 runs (98 atoms): 4,792 to 5,296 s each on 4 vCPUs (AMD EPYC).", "r²SCAN+rVV10 relaxation in VASP, 6 runs (98 to 102 atoms): 264 to 710 s each on 16 vCPUs (AMD EPYC, Intel Xeon).", "r²SCAN response to a field in VASP, 4 runs (98 to 102 atoms): 665 to 1,193 s each on 16 vCPUs (AMD EPYC, Intel Xeon).", "r²SCAN response to a field in VASP (again, by damped steps, as the Born charges had missed their sum rule), 3 runs (98 to 102 atoms): 1,338 to 2,872 s each on 16 vCPUs (AMD EPYC, Intel Xeon).", "r²SCAN+rVV10 force constants in VASP, 4 runs (98 to 102 atoms): 394 to 978 s each on 16 vCPUs (AMD EPYC).", "r²SCAN+rVV10 elastic constants in VASP, 6 runs (98 to 102 atoms): 722 to 1,284 s each on 16 vCPUs (AMD EPYC, Intel Xeon).", "HSE06 levels in VASP, 4 runs (98 to 102 atoms): 132 to 171 s each on 16 vCPUs (AMD EPYC, Intel Xeon).", "r²SCAN optical spectrum in VASP, 4 runs (98 to 102 atoms): 427 to 1,085 s each on 16 vCPUs (AMD EPYC, Intel Xeon).", "melt and quench on the learned potential PET-MAD-S 1.6 (102 atoms): 7,778 s on 4 vCPUs (AMD EPYC)."]}